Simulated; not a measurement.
{"formula": "Na3OsN3", "space_group": "Cmcm", "property": "Bader charges", "method": {"name": "r²SCAN, with Bader's analysis of the density", "program": "our DFT code", "known_error": "In our tests on over 100 crystals, our DFT code's and VASP's mean charges of an element differed by 0.01 e in the median, and by about 0.3 e at most, in perchlorates, where our DFT code's match a calculation with all the electrons."}, "notes": ["A Bader charge is not an oxidation state: in a salt it's usually smaller, and in an alloy it also counts how the atoms share the space.", "Our own script averages the atoms' charges, and gives any maximum of the density on a bond between two like atoms of a non-metal or metalloid to those atoms.", "The values leave out spin–orbit coupling.", "The remaining notes are on the crystal's structure and ground state.", "One of its competing phases is an azide, and r²SCAN makes azides too stable beside N₂. So an azide can seem stable though the real one would release energy by giving off N₂.", "The gap in r²SCAN is typically 20 to 30% too narrow, by our tests."], "values": {"mean_charges_e": {"Na": 0.86, "Os": 1.24, "N": -1.27}, "mean_basin_volumes_Å3": {"Na": 9.0, "Os": 24.1, "N": 20.1}}, "structure": {"cell": {"a": 8.359, "b": 10.524, "c": 5.069}, "sites": [["Na", "4c", 0, 0.1029, 0.25], ["Na", "8g", 0.2083, 0.3904, 0.25], ["Os", "4c", 0, 0.7015, 0.25], ["N", "4c", 0, 0.8688, 0.25], ["N", "8g", 0.184, 0.6214, 0.25]], "relaxed_in": "r²SCAN", "starting_structure": "a guess, made by putting other elements into another crystal's structure, and relaxing or resizing it with learned potentials"}, "ground_state": {"method": "r²SCAN", "program": "our DFT code", "energy_above_hull_meV_per_atom": 0, "magnetic_order": "none"}, "run_times": {"this_property": ["Our DFT code, r²SCAN single point with Bader charges (14 atoms, 192 k-points): 24 s on 4 vCPUs (Intel Xeon)."]}}